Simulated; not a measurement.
{"step": "CH3O* → CH3* + O*", "face": "ZrSi₂(021)", "about": "Part of a network of reactions for the thermal atomic layer deposition of ZrSi2 on itself. The slab was cut from the crystal at rev-vdW-DF2's lattice (a = 3.698, b = 14.789, c = 3.674 Å), and is 8.9 Å thick, with its lowest 56% of atoms held and Si outermost. In rev-vdW-DF2 it had the lowest surface energy, by only 2.8%, of 36 endings of 9 low-index faces that aren't polar, each in its smallest cell, at chemical potentials midway between those of the film's equilibria with its two neighbouring solids. In rev-vdW-DF2's tests of this slab with Cl, CO and an adatom, a finer k-mesh than the energies' moved an energy of adsorption by up to 0.02 eV (1.3%), a wider cell (where the site was the same) by 0.03 eV (2.3%), and more held layers by 0.10 eV (7.1%), where the percentages are of those energies' mean size. By rev-vdW-DF2's static energies this ending would take up more Si even at the film's Si-poor limit, so a lone fragment here binds to a face that would probably be partly covered.", "method": "Plane-wave PAW DFT in our DFT code. rev-vdW-DF2 made the structures and vibrations, from starts that learned potentials proposed, and r²SCAN+rVV10, optB88-vdW and RPBE are single points on those structures. optB88-vdW is close kin to rev-vdW-DF2, so their agreement shows little, and RPBE has no dispersion, so it binds large fragments too weakly. A star marks what is adsorbed. Each fragment is alone in its cell on a clean face, where a film that grows is crowded and rough. Energies are electronic, with no zero-point energy unless they say so. The slab is Zr18Si36, with its lowest 30 atoms held, in a cell of 0.92 nm² by 25 Å, with a dipole correction. Its k-mesh is 2×2 shifted for structures and 3×3 for energies, which are extrapolated from a Gaussian smearing of 0.2 eV. Each energy had a search for lower electronic states. rev-vdW-DF2's also tested for a magnet, and the other methods have spin only where it found one. Wavenumbers are with the slab held still, so by the reduced mass the stretch of a bond to one of its atoms is too low, by up to about half where that atom is much the lighter. Reactants and products are each at their lowest found, and apart, from runs that aren't among those timed here. Atoms count as bonded within 1.22 times the sum of their covalent radii plus 0.1 Å, and hollows of different stacking aren't told apart.", "search": "The learned potential PET-MAD began 18 scans and 40 guesses with the bonds half made, and refined the lowest, which it also tried at 24 other places. Another learned potential climbed from 32 copies of the lowest tops. DFT tried 4 of the lowest paths, and a lower one may exist. Moves between sites and conformers are taken to be faster than the step. One calculator jumped between all these structures, which is the likely cause of any warning on its trajectory's energy.", "known_errors": ["Against 15 barriers of small molecules on Ru, Rh, Ir and NiAl, derived from measurements (three are those of functionals that match molecular beams, one of them RPBE), the mean absolute error was 0.41 eV (46% of the mean size) in rev-vdW-DF2, 0.50 (55%) in r²SCAN+rVV10, 0.35 (39%) in optB88-vdW and 0.16 (18%) in RPBE. On average rev-vdW-DF2 put the 7 from the gas 0.56 eV (77%) too low, the 5 splittings on the surface 0.29 eV (31%) too low and the 3 recombinations 0.28 eV (22%) too high. In rev-vdW-DF2, 29 differences between them of over 0.2 eV (0.87 on average) were 58% off, and 86% had the right sign. So rev-vdW-DF2 missed our pass mark (0.2 eV and 25%, with differences under 50% off and 85% right in sign). RPBE met it. Trends between faces are barely tested. No measured case had a halogen, a precursor or a large ligand, or was on Mo or a silicide.", "A random 162 steps were searched again on PET-MAD alone, about three times as hard and from another seed. In rev-vdW-DF2 its top was over 0.1 eV lower (about 14% of a typical barrier) in 24, and that much higher in 11. Only 10 of the lower ones were converged saddles that lead to the products, and those were at most 0.5 eV lower.", "As a test of the program alone, VASP made r²SCAN+rVV10 single points on the same structures for 1099 steps of smaller fragments without spin. Its barriers differed from our DFT code's by a mean 0.004 eV (0.6% of their mean size), and by at most 0.03."], "outcome": "The top is a saddle that was converged on DFT's forces, with a negative curvature along its mode. DFT relaxations from its two sides gave the structures before and after it. Those could stop at 0.05 eV/Å, so either may be a shelf and no true minimum.", "top_above_the_reactants_eV": {"rev-vdW-DF2": 1.55, "r²SCAN+rVV10": 1.79, "optB88-vdW": 1.49, "RPBE": 1.59, "range": "0.30 eV, 19% of their mean size (0.30 eV without RPBE)"}, "reaction_energy_eV": {"rev-vdW-DF2": -1.37, "r²SCAN+rVV10": -1.42, "optB88-vdW": -1.4, "RPBE": -1.23, "range": "0.19 eV, 14% of their mean size (0.05 eV without RPBE)", "signs": "agree"}, "rates": {"about": "By transition-state theory, at kT/h over the highest in free energy of the top and the two sides, with no tunnelling, diffusion or count of equivalent paths. Where two fragments meet, a constant is per site, and is to be multiplied by both coverages. The adsorbate's atoms vibrate harmonically on a rigid slab, with imaginary modes and those under 50 cm⁻¹ raised to that, which understates the entropy of what is loosely bound.", "°C": [200, 300, 400], "forward": {"rev-vdW-DF2_zero_point_change_to_the_top_eV": -0.12, "rev-vdW-DF2_prefactor_over_the_top_at_300_°C_per_s": "7.3e+12", "log10_rate_constant_per_s": {"rev-vdW-DF2": [-2.5, 0.3, 2.2], "r²SCAN+rVV10": [-5.0, -1.8, 0.5], "optB88-vdW": [-1.8, 0.8, 2.7], "RPBE": [-2.9, -0.1, 1.9], "range": [3.2, 2.6, 2.2], "range_without_RPBE": [3.2, 2.6, 2.2]}}, "backward": {"rev-vdW-DF2_zero_point_change_to_the_top_eV": -0.04, "rev-vdW-DF2_prefactor_over_the_top_at_300_°C_per_s": "3.6e+13", "log10_rate_constant_per_s": {"rev-vdW-DF2": [-17.2, -11.8, -8.0], "r²SCAN+rVV10": [-20.4, -14.4, -10.2], "optB88-vdW": [-16.9, -11.6, -7.8], "RPBE": [-16.2, -10.9, -7.2], "range": [4.2, 3.5, 3.0], "range_without_RPBE": [3.5, 2.8, 2.4]}}}, "in_rev-vdW-DF2": {"apart": {"CH3O*": "O to 1 Si and 1 Zr", "CH3*": "C to 1 Si and 1 Zr; H to 1 Zr", "O*": "O to 1 Si and 2 Zr"}, "along_the_path": {"before": {"eV_against_the_top_on_the_structures_mesh": -1.17, "parting_C1–O5_Å": 1.46, "bonded": "O to 1 Si and 2 Zr"}, "top": {"eV_against_the_top_on_the_structures_mesh": 0.0, "parting_C1–O5_Å": 2.04, "bonded": "O to 1 Si and 2 Zr"}, "after": {"eV_against_the_top_on_the_structures_mesh": -2.64, "parting_C1–O5_Å": 2.87, "bonded": "C to 1 Si; O to 1 Si and 2 Zr"}}, "at_the_top": {"bonds_to_the_slab_Å": {"O5–Si(s)": [1.75], "O5–Zr(s)": [2.27, 2.27]}, "own_bonds_Å": {"C1–H2": 1.09, "C1–H3": 1.09, "C1–H4": 1.09}, "bader_charge_e": -1.15, "bader_charges_e": {"C1": -0.01, "H2": 0.08, "H3": 0.06, "H4": 0.06, "O5": -1.34}, "work_function_eV": {"clean": 4.95, "with_it": 4.39}, "d_band_centre_of_the_bonded_atoms_when_clean_eV": 1.3, "largest_move_of_a_slab_atom_Å": 0.32, "wavenumbers_cm-1": "439i 79 116 143 215 341 508 631 704 999 1359 1379 3002 3163 3170", "structure_Å": "C1 0.00 0.00 2.36; H2 0.90 -0.61 2.46; H3 -0.95 -0.48 2.60; H4 0.10 1.06 2.60; O5 0.27 -0.17 0.35; Zr(s) -0.40 -1.85 -1.02; Zr(s) 1.57 1.09 -1.02; Si(s) -1.17 0.80 0.12"}}, "run_times": ["a search for a fragment's poses with the learned potential PET-MAD (59 atoms): 112 s on 16 vCPUs (Intel Xeon).", "a search for a step's saddles with the learned potential PET-MAD (59 atoms): 474 s on 16 vCPUs (Intel Xeon).", "rev-vdW-DF2 search for a saddle and its ends in our DFT code, with the learned potential PET-MAD choosing the steps, 2 runs (59 atoms): 313 to 817 s each on 16 vCPUs (AMD EPYC, Intel Xeon).", "rev-vdW-DF2 relaxation of a slab in our DFT code (54 atoms): 18 s on 16 vCPUs (AMD EPYC).", "rev-vdW-DF2 single point on a slab in our DFT code, with a search for lower electronic states, 3 runs (54 to 59 atoms): 11 to 207 s each on 16 vCPUs (AMD EPYC, Intel Xeon).", "r²SCAN+rVV10 single point on a slab in our DFT code, with a search for lower electronic states, 2 runs (54 to 59 atoms): 105 to 125 s each on 16 vCPUs (Intel Xeon).", "optB88-vdW single point on a slab in our DFT code, with a search for lower electronic states, 2 runs (54 to 59 atoms): 50 to 56 s each on 16 vCPUs (Intel Xeon).", "RPBE single point on a slab in our DFT code, with a search for lower electronic states, 2 runs (54 to 59 atoms): 16 to 37 s each on 16 vCPUs (AMD EPYC, Intel Xeon).", "searches for saddles and their ends with a learned potential, and not DFT (59 atoms): 8 s on one shared H100.", "rev-vdW-DF2 force constants of an adsorbate by finite differences in our DFT code (59 atoms): 419 s on 16 vCPUs (Intel Xeon)."]}